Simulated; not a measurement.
{"formula": "YbFe2O4", "space_group": "R-3m", "property": "sound speeds, the Debye temperature, and rough estimates of the thermal conductivity", "method": {"name": "Christoffel's equation for sound, starting from the crystal as relaxed in LDA", "program": "dft", "run_in": "LDA", "by_quantity": ["Debye temperature, longitudinal speed of sound, transverse speed of sound: LDA, from the elastic constants"], "in_general": "The elastic constants, from strained cells in the ground state's own method, give the speeds and the Debye temperature. Cahill's model gives the conductivity of a glass, and Slack's formula a rough one for the crystal, with no scattering calculated and the anharmonicity guessed from Poisson's ratio. In our test on 51 measured crystals, with r²SCAN's elastic constants, Slack's was typically off by a factor of 2.6, either way. The ground state's own program gives the stresses. Our own scripts fit the elastic constants to them, and apply the published formulas.", "caveats": ["The ground state's runs didn't search the filling of the open d or f shell, so a state of lower energy, perhaps with a gap, may have been missed."]}, "caution": "Some of these results are doubtful; see the notes after them.", "structure": {"cell": {"a": 3.372, "c": 24.286}, "sites": [["Yb", "3a", 0, 0, 0], ["Fe", "6c", 0, 0, 0.2135], ["O", "6c", 0, 0, 0.1294], ["O", "6c", 0, 0, 0.2889]], "relaxed_in": "LDA", "starting_structure": "a measured one from the Crystallography Open Database"}, "values": {"longitudinal_sound_speed_of_a_polycrystal_in_km/s": 5.43, "shear_sound_speed_of_a_polycrystal_in_km/s": 2.52, "Debye_mean_of_the_sound_speeds_in_km/s": 2.82, "highest_sound_speed_in_any_direction_in_km/s": 5.63, "lowest_sound_speed_in_any_direction_in_km/s": 2.13, "acoustic_impedance_of_a_polycrystal_in_MRayl": 39.4, "Debye_temperature_from_the_elastic_constants_in_K": 373, "least_lattice_thermal_conductivity_at_300_K_by_Cahill's_model_in_W/(m_K)": 1.0, "lattice_thermal_conductivity_at_300_K_by_Slack's_formula_in_W/(m_K)": null}, "notes_on_the_results": {"notes": ["Sound, from the elastic constants by the DFT code's LDA: in a polycrystal 5.43 km/s lengthwise and 2.52 in shear, from a bulk modulus of 153 GPa, a shear modulus of 46.1 GPa and a density of 7.26 g/cm³. Its acoustic impedance is 39.4 MRayl.", "The three waves' speeds in km/s are 5.49, 2.91 and 2.41 along a; 4.87, 2.91 and 2.91 along c. Over all directions they range from 2.13 to 5.63.", "Debye temperature: 373 K, from a mean speed of 2.82 km/s, which is over the single crystal's directions and weights the slowest waves most.", "Cahill's model gives 1.00 W/(m K) at 300 K for the conductivity that its lattice would have as a glass, which is roughly the least that it could have.", "In LDA it is a metal, whose electrons carry and scatter heat, so Slack's estimate is left out.", "The constants are rough, as the moments change abruptly under strain."], "on_the_method": {"caveats": ["The constants are rough, as the moments change abruptly under strain."]}}, "run_times": {"this_calculation": ["LDA relaxation in a fixed cell for the elastic constants, 9 runs (14 atoms, 1,008 k-points, spin-polarised): from 5.9 min (6 steps) to 12 min (7 steps) on 16 vCPUs, summing to 74 min."]}}